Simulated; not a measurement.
{"material": "amorphous Si₈₇Al₁₃ oxynitride with 76% N", "nominal_atomic_percent": {"Al": 5.41, "N": 44.36, "O": 14.01, "Si": 36.22}, "how_its_cells_were_made": "The learned potential PET-MAD-S 1.6 cooled 6 melts of about 102 atoms (starting temperature 3700 to 4200 K) at 82 to 92 K/ps, with its pressure corrected to DFT's, to 45% of their starting temperature, and then to 300 K in a few ps. VASP, in r²SCAN+rVV10 without spin, then relaxed each glass's atoms and volume at 0 K. Springs kept the hot anions from pairing. So fast a quench leaves more disorder than a real glass has, and the composition may really crystallise or unmix.", "cell": "Number 6 of 6. One cell's values scatter about the glass's.", "atoms_in_the_cell": {"Al": 6, "N": 46, "O": 14, "Si": 37}, "structure": {"method": "A learned potential's quench, last relaxed in r²SCAN+rVV10 by our DFT code.", "cubic_cell_side_angstrom": 10.662, "positions_angstrom": {"Al": [[9.18, 0.29, 4.04], [9.06, 2.81, 5.52], [0.99, 1.25, 4.19], [10.13, 8.99, 2.81], [4.88, 9.54, 3.51], [1.07, 5.11, 0.24]], "N": [[2.53, 4.22, 0.79], [3.57, 8.41, 8.42], [9.34, 6.27, 5.54], [4.52, 3.5, 6.1], [6.12, 10.38, 5.05], [3.47, 6.43, 2.45], [6.26, 9.93, 7.95], [10.05, 9.07, 6.72], [4.45, 0.13, 9.78], [0.25, 4.89, 9.31], [0.75, 0.62, 0.09], [10.02, 1.23, 5.37], [7.22, 2.39, 5.67], [7.75, 10.23, 0.97], [8.59, 8.81, 9.06], [3.9, 6.07, 7.65], [9.5, 3.85, 3.92], [0.01, 0.14, 2.95], [7.72, 1.0, 3.31], [5.23, 2.11, 3.68], [6.59, 2.28, 1.06], [7.52, 8.23, 6.29], [2.63, 1.77, 4.92], [9.3, 2.06, 1.42], [6.93, 4.68, 7.06], [1.07, 5.55, 3.71], [5.03, 9.93, 1.73], [8.9, 9.08, 4.31], [10.1, 9.01, 1.0], [2.56, 9.29, 0.77], [5.13, 4.17, 1.44], [3.2, 3.79, 3.35], [3.6, 1.64, 1.48], [9.78, 3.88, 6.89], [6.39, 8.47, 3.28], [3.97, 6.63, 10.66], [3.98, 0.03, 6.91], [5.95, 2.21, 8.22], [0.93, 2.44, 2.43], [0.99, 8.24, 3.5], [9.23, 6.75, 0.02], [3.33, 9.73, 4.34], [1.34, 10.32, 5.6], [8.48, 6.06, 8.25], [1.3, 6.83, 0.99], [9.64, 6.59, 2.78]], "O": [[7.13, 7.93, 0.71], [6.12, 7.1, 8.7], [2.22, 7.82, 5.98], [0.68, 9.15, 9.34], [3.36, 5.65, 5.21], [6.57, 4.69, 9.86], [7.79, 4.82, 1.51], [10.35, 0.56, 8.02], [1.91, 4.3, 7.03], [0.04, 7.15, 8.23], [4.88, 8.26, 6.13], [10.28, 4.57, 1.31], [1.0, 2.58, 8.7], [2.13, 0.29, 8.53]], "Si": [[2.78, 5.41, 3.71], [5.36, 9.82, 6.48], [5.73, 0.73, 8.78], [8.67, 5.19, 6.81], [10.04, 5.48, 4.15], [3.84, 10.65, 0.78], [1.92, 8.87, 4.74], [10.57, 0.03, 6.48], [7.82, 1.17, 1.59], [10.17, 8.66, 8.36], [9.85, 6.18, 9.22], [10.03, 3.31, 2.38], [0.07, 1.13, 1.55], [3.42, 4.77, 6.61], [7.25, 8.54, 8.0], [6.58, 1.4, 4.46], [6.92, 5.54, 8.54], [6.63, 4.01, 0.7], [0.55, 3.94, 7.92], [6.57, 9.16, 1.66], [9.06, 5.81, 1.37], [4.33, 7.01, 9.05], [0.84, 1.06, 9.09], [7.17, 8.95, 4.66], [9.16, 8.01, 5.73], [2.86, 7.53, 1.09], [2.51, 2.97, 1.94], [2.96, 0.26, 5.55], [8.61, 8.56, 0.17], [3.92, 2.82, 4.59], [0.87, 9.51, 0.24], [3.56, 7.6, 6.85], [3.47, 10.12, 8.5], [6.15, 3.14, 6.81], [5.11, 2.46, 1.97], [3.87, 5.26, 1.16], [0.74, 6.83, 2.61]]}}, "density": {"method": "The volume that VASP's r²SCAN+rVV10 gave after the learned potential's quench.", "known_error": "It was 4% from the measured density (root mean square) in 45 oxide glasses and dense films.", "g_per_cm3": 2.84}, "thermal_conductivity": {"method": "Calculated by the harmonic theory of Allen and Feldman, in r²SCAN+rVV10 without spin, by our plane-wave PAW DFT code. That relaxed the cell's atoms again at its volume, to 0.003 eV/Å, and found its force constants by perturbation theory, at 500 eV and Γ. They were interpolated to 4×4×4 wavevectors, with the long-ranged forces of the Born charges. A mode's diffusivity sums its couplings to the others by the heat flux, and we gave that sum's delta function a Gaussian's standard deviation of 1.7 meV, which is four spacings of the lower half of the modes. The modes have Bose–Einstein statistics, and the structure is frozen at every temperature. Anharmonicity, the long free paths of sound waves, any electrons' heat and a film's interfaces are left out.", "known_error": "It usually reads low, and it failed its check on films. For about 55 bulk oxide glasses at room temperature, it gave a median 0.8 of the measured value, and 0.65 to 1.1 for eight in ten. About a quarter of those were measured as diffusivities, which we multiplied by our own heat capacities. For 19 oxide and nitride films the median was 0.8 too, but that range was 0.5 to 1.6, and it predicted the changes between one laboratory's films no better than assuming none. In–Zn and In–Ga–Zn oxides read 0.45 to 0.75, and no oxide of Hf or Zr could be checked. Other temperatures are nearly unchecked, and the cold values can be much lower still, as Si₃N₄'s was at 100 K.", "cautions": ["Some of these results are doubtful; see the notes after them."], "at_300_k_w_per_m_k": 1.3, "along_x_y_and_z_at_300_k_w_per_m_k": [1.32, 1.28, 1.29], "by_temperature_w_per_m_k": {"100 K": 0.47, "150 K": 0.764, "200 K": 0.994, "250 K": 1.17, "300 K": 1.3, "400 K": 1.48, "500 K": 1.58, "600 K": 1.65}, "notes_on_the_results": {"cautions": ["In this cell, halving or doubling the Gaussian changes the value at 100 K by 16%."]}}, "dielectric_response": {"method": "Perturbation theory in r²SCAN+rVV10 by our DFT code, on a shifted 2×2×2 mesh, with the ions' part from the harmonic modes at Γ. One soft mode can dominate that part in a cell.", "known_error": "These weren't themselves checked against measurements. In 356 oxide cells both constants were a median 2% above those of a method in VASP, whose static constant erred by about 25% against measured oxides. That one was 1.6 to 1.8 times too high for five of nine films with much La or Zr, and only 0.4 to 0.6 of the four highest measured constants, those of Nb₂O₅, SrTa₂O₆, LaLuO₃ and a bismuth borate.", "electronic_dielectric_constant": 3.6, "static_dielectric_constant": 7.73, "mean_born_charges_e": {"Al": 2.64, "N": -2.36, "O": -2.0, "Si": 3.26}}, "run_times": ["r²SCAN+rVV10 relaxation, perturbation theory with a field and Allen–Feldman sums in our DFT code (103 atoms): 438 s on 16 vCPUs (AMD EPYC)."]}